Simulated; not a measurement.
{"formula": "Sc2CoAg", "space_group": "P4/mmm", "property": "orbital make-up of the electronic states", "method": {"name": "r²SCAN, with Löwdin's projections of the states", "program": "our DFT code", "known_error": "In our tests on 61 crystals, our DFT code and VASP agreed within 0.05 eV on a centre and 1 point on a share nine times in ten, but another choice of orbitals often changes a share by 10 to 60% of itself, and typically moves a centre by 0.1 eV, or by 0.3 for an early metal's d and 0.7 for a metal's p."}, "notes": ["Our DFT code projects the states on free atoms' orbitals, made orthogonal by Löwdin's method, and our own script averages over energy, so counts and shares are approximate.", "A shell's centre is the mean energy of the middle 80% of its filled states, over all its element's atoms, and its marks are the means around their 10% and 90% points. Its count includes its share of the bonds, so a formally empty shell has one too.", "Energies are from the Fermi level, and states are counted down to −12 eV, or −17 for Sc 3d. A shell may have gaps between its marks, so its centre is a mean and needn't be a level. Weight in a distant band can pull a mark far out, and the centre too.", "Densities of states are of both spins, and are converged to about 5%, except beside narrow peaks and in dips. Those at the Fermi level are averaged over about 0.1 eV, so beside a steep edge they take in its tail.", "The rest of the states lies in shells that aren't named, such as most elements' outer s, or in no orbital, as between the atoms. Most metals' empty p shells aren't projected on, so their neighbours' counts and shares take in part of that weight.", "The d shell of Sc is wide enough to take in part of the neighbours' states, so its weight in the filled states and at the Fermi level can be too high.", "The remaining notes are on the crystal's structure and ground state.", "r²SCAN can give a metal moments that are too large, or that the real one lacks, and can choose the wrong order."], "values": {"filled_shells": {"Sc 3d": {"electrons_per_atom": 1.9, "centre_eV": -1.79, "lower_mark_eV": -4.3, "upper_mark_eV": -0.4}, "Co 3d": {"electrons_per_atom": 7.8, "centre_eV": -2.1, "lower_mark_eV": -3.2, "upper_mark_eV": -1.1}, "Ag 4d": {"electrons_per_atom": 9.8, "centre_eV": -5.33, "lower_mark_eV": -5.8, "upper_mark_eV": -4.6}}, "states_at_the_fermi_level_per_eV_per_atom": 0.57, "mean_states_per_eV_per_atom_in_ranges_from_the_fermi_level": {"−1.5 to 0 eV": 0.79, "−0.3 to 0 eV": 0.49, "0 to 0.3 eV": 0.59, "0 to 1.5 eV": 0.86}, "shares_at_the_fermi_level_percent": {"Sc 3d": 52, "Co 3d": 9, "Ag 4d": 3, "the rest": 36}, "states_at_the_fermi_level_per_eV_per_atom_of_its_element": {"Sc 3d": 0.59, "Co 3d": 0.2, "Ag 4d": 0.06}}, "structure": {"cell": {"a": 3.202, "c": 6.936}, "sites": [["Sc", "2g", 0, 0, 0.2201], ["Co", "1c", 0.5, 0.5, 0], ["Ag", "1d", 0.5, 0.5, 0.5]], "relaxed_in": "r²SCAN", "starting_structure": "a calculated one from the Alexandria database"}, "ground_state": {"method": "r²SCAN", "program": "our DFT code", "energy_above_hull_meV_per_atom": 0, "magnetic_order": "antiferromagnetic"}, "notes_on_the_results": {"notes": ["Within 1.5 eV of the Fermi level the density of states, per eV and atom and averaged over about 0.1 eV, is highest (1.54) at +1.15 eV. Within 1.5 eV of the Fermi level it is lowest (0.43) at −0.25 eV."]}, "run_times": {"this_property": ["Our DFT code, r²SCAN single point with density of states (8 atoms, 363 k-points, 2,000-point k-mesh for the density of states, spin-polarised): 17 s on 16 vCPUs (AMD EPYC)."]}}